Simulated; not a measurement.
{"formula": "Sc4MgPdGa2", "space_group": "R-3m", "property": "electric field gradients and quadrupole couplings", "method": {"name": "r²SCAN", "program": "our DFT code", "known_error": "In our tests on 74 crystals, 83 quadrupole couplings of various elements lay typically 10% from the measured ones, and within 25% four times in five, though small ones can be far off."}, "notes": ["The gradients are for atoms at rest. Vzz is the tensor's principal value of largest size. A coupling is the size of eQVzz/h, for the isotope's tabulated quadrupole moment Q (Stone, IAEA, INDC(NDS)-0833, 2021). A site's number counts its element's sites in the structure's order.", "The gradient at Pd is what is left of large parts that cancel. In our repeats of gradients over 0.3 × 10²¹ V/m² that passed our other checks, our DFT code's and VASP's sizes differed by over a quarter at 3 of 36 sites of Pd and 12 of 55 of Pt."], "caution": "Some of these results are doubtful; see the notes after them.", "values": {"sites": {"Sc1": {"Vzz_1e21_V_per_m2": 1.05, "asymmetry": 0.0, "isotope": "45Sc", "quadrupole_coupling_size_MHz": 5.58, "highest_NQR_line_MHz": 1.2}, "Sc2": {"Vzz_1e21_V_per_m2": -1.12, "asymmetry": 0.0, "isotope": "45Sc", "quadrupole_coupling_size_MHz": 5.94, "highest_NQR_line_MHz": 1.27}, "Mg": {"Vzz_1e21_V_per_m2": -0.51, "asymmetry": 0.0, "isotope": "25Mg", "quadrupole_coupling_size_MHz": 2.45, "highest_NQR_line_MHz": 0.736}, "Pd": {"Vzz_1e21_V_per_m2": 5.52, "asymmetry": 0.0, "isotope": "105Pd", "quadrupole_coupling_size_MHz": 88.1, "highest_NQR_line_MHz": 26.4}, "Ga": {"Vzz_1e21_V_per_m2": 0.32, "asymmetry": 0.0, "Vzz_axis": "along c (towards a neighbouring Sc)", "isotope": "69Ga", "quadrupole_coupling_size_MHz": 1.33, "highest_NQR_line_MHz": 0.665}}}, "structure": {"cell": {"a": 4.782, "c": 23.412}, "sites": [["Sc", "6c", 0, 0, 0.1311], ["Sc", "6c", 0, 0, 0.3833], ["Mg", "3a", 0, 0, 0], ["Pd", "3b", 0, 0, 0.5], ["Ga", "6c", 0, 0, 0.2576]], "relaxed_in": "r²SCAN", "starting_structure": "a calculated one from the Alexandria database"}, "ground_state": {"method": "r²SCAN", "program": "our DFT code", "energy_above_hull_meV_per_atom": 33, "magnetic_order": "none"}, "notes_on_the_results": {"notes": ["By Löwdin's projections, Ga's p orbital along the axis of Vzz holds 1.03 electrons, and the two across it 1.04 each on average. These counts move charge from anions to cations, so they compare only between sites with like neighbours, and to about 0.03 electron. In our tests an imbalance of under 0.2 electron followed the gradient poorly.", "At Sc1, Sc2, Mg and Pd, a coarser mesh of k-points may change the gradient by up to a quarter, or by 0.04 × 10²¹ V/m² where it is small."]}, "run_times": {"this_property": ["Our DFT code, r²SCAN single point with electric field gradients, 2 runs (8 atoms): 8 s (1,323 k-points) and 17 s (2,916 k-points) on 16 vCPUs (AMD EPYC).", "Our DFT code, r²SCAN single point (8 atoms, 784 k-points): 22 s on 4 vCPUs (AMD EPYC).", "Together these used 8.1 vCPU-minutes."]}}